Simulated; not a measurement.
{"formula": "La3Al2", "space_group": "P4/mbm", "property": "Bader charges", "method": {"name": "r²SCAN, with Bader's analysis of the density", "program": "our DFT code", "known_error": "In our tests on over 100 crystals, our DFT code's and VASP's mean charges of an element differed by 0.01 e in the median, and by about 0.3 e at most, in perchlorates, where our DFT code's match a calculation with all the electrons."}, "notes": ["Sites are numbered by element in the order of the structure's list, and are given only where an element's atoms differ by 0.05 e or more.", "A Bader charge is not an oxidation state: in a salt it's usually smaller, and in an alloy it also counts how the atoms share the space.", "Our own script averages the atoms' charges, and gives any maximum of the density on a bond between two like atoms of a non-metal or metalloid to those atoms.", "Electrons between the atoms, as in an electride, count as an atom's unless the density has a maximum there."], "structure": {"cell": {"a": 8.14, "c": 4.762}, "sites": [["La", "2a", 0, 0, 0], ["La", "4h", 0.174, 0.674, 0.5], ["Al", "4g", 0.3856, 0.8856, 0]], "relaxed_in": "r²SCAN", "starting_structure": "a calculated one from the Alexandria database"}, "values": {"mean_charges_e": {"La": 0.92, "Al": -1.38}, "charges_of_unlike_sites_e": {"La1": 0.64, "La2": 1.06}, "mean_basin_volumes_Å3": {"La": 30.4, "Al": 33.3}}, "ground_state": {"method": "r²SCAN", "program": "our DFT code", "energy_above_hull_meV_per_atom": 75, "magnetic_order": "none"}, "notes_on_the_results": {"notes": ["The remaining notes are on the crystal's structure and ground state.", "Another structure of this formula, one from Alexandria in space group Immm, lies 65 meV per atom below the crystal."]}, "run_times": {"this_property": ["Our DFT code, r²SCAN single point with Bader charges (10 atoms, 252 k-points): 30 s on 4 vCPUs (Intel Xeon)."]}}